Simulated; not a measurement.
{"formula": "RbScW2O8", "space_group": "P-3m1", "property": "electric field gradients and quadrupole couplings", "method": {"name": "r²SCAN", "program": "dft", "known_error": "In our tests on 74 crystals, 83 quadrupole couplings of various elements lay typically 10% from the measured ones, and within 25% four times in five, though small ones can be far off."}, "notes": ["The gradients are for atoms at rest. Vzz is the tensor's principal value of largest size. A coupling is the size of eQVzz/h, for the isotope's tabulated quadrupole moment Q (Stone, IAEA, INDC(NDS)-0833, 2021). A site's number counts its element's sites in the structure's order.", "Spin–orbit coupling is left out, which can move the gradients at and beside W. In our tests it moved some heavy elements' by next to nothing, and Bi's in Bi₂Se₃ by over half.", "We haven't compared a gradient at W with measurement, so the known error doesn't cover it.", "The remaining notes are on the crystal's structure and ground state.", "In a wide-gap oxide of Ti, V, Nb, Ta, Mo or W, the gap in r²SCAN is typically 0 to 15% below the measured edge of absorption, by our tests."], "structure": {"cell": {"a": 5.833, "c": 7.541}, "sites": [["Rb", "1a", 0, 0, 0], ["Sc", "1b", 0, 0, 0.5], ["W", "2d", "1/3", "2/3", 0.2591], ["O", "2d", "1/3", "2/3", 0.0286], ["O", "6i", 0.1654, 0.8346, 0.3341]], "relaxed_in": "r²SCAN", "starting_structure": "a calculated one from the Materials Project"}, "values": {"sites": {"Rb": {"Vzz_1e21_V_per_m2": -4.41, "asymmetry": 0.0, "isotope": "87Rb", "quadrupole_coupling_size_MHz": 14.2, "highest_NQR_line_MHz": 7.12}, "Sc": {"Vzz_1e21_V_per_m2": -0.91, "asymmetry": 0.0, "Vzz_axis": "along c", "isotope": "45Sc", "quadrupole_coupling_size_MHz": 4.85, "highest_NQR_line_MHz": 1.04}, "W": {"Vzz_1e21_V_per_m2": 4.42, "asymmetry": 0.0}, "O1": {"Vzz_1e21_V_per_m2": 0.0}, "O2": {"Vzz_1e21_V_per_m2": 2.61, "asymmetry": 0.41, "isotope": "17O", "quadrupole_coupling_size_MHz": 1.62, "highest_NQR_line_MHz": 0.471}}}, "ground_state": {"method": "r²SCAN", "program": "dft", "energy_above_hull_meV_per_atom": 6, "magnetic_order": "none"}, "notes_on_the_results": {"notes": ["At O1, Vzz is under 0.005 in size, and is counted as zero.", "The remaining notes are on the crystal's structure and ground state.", "The crystal lies 6 meV per atom above another structure of this formula, one from the Materials Project in space group C2/c."]}, "run_times": {"this_property": ["r²SCAN single point with electric field gradients (12 atoms, 240 k-points): 10 s on 4 vCPUs (Intel Xeon)."]}}